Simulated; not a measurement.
{"step": "Rh(CH2CHCH2)2* → Rh(CH2CHCH2)(CH2CHCH)* + H*", "face": "Rh(111)", "about": "Part of a network of reactions for the thermal atomic layer deposition of Rh on itself. The slab was cut from the crystal at rev-vdW-DF2's lattice (a = 3.811 Å), and is 6.6 Å thick, with its lowest 50% of atoms held. In rev-vdW-DF2's tests of this slab with Cl, CO and an adatom, a finer k-mesh than the energies' moved an energy of adsorption by up to 0.01 eV (0.6%), a wider cell (where the site was the same) by 0.04 eV (2.1%), and more held layers by 0.06 eV (3.0%), where the percentages are of those energies' mean size. The clean slab has no moment in rev-vdW-DF2, but r²SCAN+rVV10 has a magnetic state that is 3 meV an atom lower, which isn't used.", "method": "Plane-wave PAW DFT in our DFT code. rev-vdW-DF2 made the structures and vibrations, from starts that learned potentials proposed, and r²SCAN+rVV10, optB88-vdW and RPBE are single points on those structures. optB88-vdW is close kin to rev-vdW-DF2, so their agreement shows little, and RPBE has no dispersion, so it binds large fragments too weakly. A star marks what is adsorbed. Each fragment is alone in its cell on a clean face, where a film that grows is crowded and rough. Energies are electronic, with no zero-point energy unless they say so. The slab is Rh64, with its lowest 32 atoms held, in a cell of 1.01 nm² by 25 Å, with a dipole correction. Its k-mesh is 2×2 shifted for structures and 3×3 shifted for energies, which are extrapolated from a Gaussian smearing of 0.2 eV. Each energy had a search for lower electronic states. rev-vdW-DF2's also tested for a magnet, and the other methods have spin only where it found one. Wavenumbers are with the slab held still, so by the reduced mass the stretch of a bond to one of its atoms is too low, by up to about half where that atom is much the lighter. Reactants and products are each at their lowest found, and apart, from runs that aren't among those timed here. Atoms count as bonded within 1.22 times the sum of their covalent radii plus 0.1 Å, and hollows of different stacking aren't told apart.", "search": "The learned potential PET-MAD began 18 scans and 40 guesses with the bonds half made, and refined the lowest, which it also tried at 24 other places. Another learned potential climbed from 32 copies of the lowest tops. DFT tried 3 of the lowest paths, and a lower one may exist. Moves between sites and conformers are taken to be faster than the step. One calculator jumped between all these structures, which is the likely cause of any warning on its trajectory's energy.", "known_errors": ["Against 15 barriers of small molecules on Ru, Rh, Ir and NiAl, derived from measurements (three are those of functionals that match molecular beams, one of them RPBE), the mean absolute error was 0.41 eV (46% of the mean size) in rev-vdW-DF2, 0.50 (55%) in r²SCAN+rVV10, 0.35 (39%) in optB88-vdW and 0.16 (18%) in RPBE. On average rev-vdW-DF2 put the 7 from the gas 0.56 eV (77%) too low, the 5 splittings on the surface 0.29 eV (31%) too low and the 3 recombinations 0.28 eV (22%) too high. In rev-vdW-DF2, 29 differences between them of over 0.2 eV (0.87 on average) were 58% off, and 86% had the right sign. So rev-vdW-DF2 missed our pass mark (0.2 eV and 25%, with differences under 50% off and 85% right in sign). RPBE met it. Trends between faces are barely tested. No measured case had a halogen, a precursor or a large ligand, or was on Mo or a silicide.", "In all 26 whole reactions that were checked against tabulated enthalpies (of metal halides, carbonyls and RuO₄), all four methods put the way from the gaseous precursor to the film too far uphill, by a mean 1.6 to 1.9 eV a molecule (47% to 57% of the mean size). Their spread doesn't show this error, and how it's shared among the steps is unknown.", "A random 162 steps were searched again on PET-MAD alone, about three times as hard and from another seed. In rev-vdW-DF2 its top was over 0.1 eV lower (about 14% of a typical barrier) in 24, and that much higher in 11. Only 10 of the lower ones were converged saddles that lead to the products, and those were at most 0.5 eV lower.", "As a test of the program alone, VASP made r²SCAN+rVV10 single points on the same structures for 1099 steps of smaller fragments without spin. Its barriers differed from our DFT code's by a mean 0.004 eV (0.6% of their mean size), and by at most 0.03."], "outcome": "The top is a saddle that was converged on DFT's forces, with a negative curvature along its mode. DFT relaxations from its two sides gave the structures before and after it. Those could stop at 0.05 eV/Å, so either may be a shelf and no true minimum.", "top_above_the_reactants_eV": {"rev-vdW-DF2": 0.34, "r²SCAN+rVV10": 0.27, "optB88-vdW": 0.45, "RPBE": 0.49, "range": "0.22 eV, 57% of their mean size (0.18 eV without RPBE)"}, "reaction_energy_eV": {"rev-vdW-DF2": -0.5, "r²SCAN+rVV10": -0.62, "optB88-vdW": -0.41, "RPBE": -0.34, "range": "0.28 eV, 60% of their mean size (0.21 eV without RPBE)", "signs": "agree"}, "rates": {"about": "By transition-state theory, at kT/h over the highest in free energy of the top and the two sides, with no tunnelling, diffusion or count of equivalent paths. Where two fragments meet, a constant is per site, and is to be multiplied by both coverages. The adsorbate's atoms vibrate harmonically on a rigid slab, with imaginary modes and those under 50 cm⁻¹ raised to that, which understates the entropy of what is loosely bound.", "°C": [200, 300, 400], "forward": {"rev-vdW-DF2_zero_point_change_to_the_top_eV": -0.12, "rev-vdW-DF2_prefactor_over_the_top_at_300_°C_per_s": "2.3e+12", "log10_rate_constant_per_s": {"rev-vdW-DF2": [9.9, 10.4, 10.7], "r²SCAN+rVV10": [10.7, 11.0, 11.3], "optB88-vdW": [8.8, 9.4, 9.9], "RPBE": [8.4, 9.1, 9.6], "range": [2.3, 1.9, 1.7], "range_without_RPBE": [1.9, 1.6, 1.4]}}, "backward": {"rev-vdW-DF2_zero_point_change_to_the_top_eV": 0.0, "rev-vdW-DF2_prefactor_over_the_top_at_300_°C_per_s": "8.8e+12", "log10_rate_constant_per_s": {"rev-vdW-DF2": [3.9, 5.6, 6.7], "r²SCAN+rVV10": [3.4, 5.1, 6.3], "optB88-vdW": [3.8, 5.4, 6.6], "RPBE": [4.1, 5.7, 6.8], "range": [0.7, 0.6, 0.5], "range_without_RPBE": [0.5, 0.5, 0.4]}}}, "in_rev-vdW-DF2": {"apart": {"Rh(CH2CHCH2)2*": "Rh to 3 Rh; C to 1 Rh (×3)", "Rh(CH2CHCH2)(CH2CHCH)*": "Rh to 3 Rh; C to 1 Rh (×4)", "H*": "H to 3 Rh"}, "along_the_path": {"before": {"eV_against_the_top_on_the_structures_mesh": -0.02, "parting_C10–H11_Å": 1.22, "bonded": "Rh to 4 Rh; C to 1 Rh (×4); H to 1 Rh"}, "top": {"eV_against_the_top_on_the_structures_mesh": 0.0, "parting_C10–H11_Å": 1.39, "bonded": "Rh to 4 Rh; C to 1 Rh (×4); H to 1 Rh"}, "after": {"eV_against_the_top_on_the_structures_mesh": -0.68, "parting_C10–H11_Å": 2.43, "bonded": "Rh to 4 Rh; C to 1 Rh (×4); H to 3 Rh"}}, "at_the_top": {"bonds_to_the_slab_Å": {"Rh1–Rh(s)": [2.47, 2.52, 2.74, 3.09], "C7–Rh(s)": [2.19], "C10–Rh(s)": [2.18], "H11–Rh(s)": [1.67], "C13–Rh(s)": [2.19], "C15–Rh(s)": [2.16]}, "own_bonds_Å": {"Rh1–C2": 2.12, "Rh1–C5": 2.17, "C2–C5": 1.42, "C5–C7": 1.46, "Rh1–C10": 2.02, "C10–H11": 1.39, "C10–C13": 1.49, "C13–C15": 1.42}, "bader_charge_e": -0.08, "bader_charges_e": {"Rh1": 0.28, "C2": -0.12, "C5": -0.07, "C7": -0.12, "C10": -0.21, "C13": -0.07, "C15": -0.09}, "work_function_eV": {"clean": 5.43, "with_it": 4.3}, "d_band_centre_of_the_bonded_atoms_when_clean_eV": -1.77, "largest_move_of_a_slab_atom_Å": 0.23, "wavenumbers_cm-1": "587i 67 78 101 111 124 149 167 199 305 328 359 395 417 431 461 495 563 607 654 704 733 850 857 894 903 915 926 947 949 973 1048 1144 1169 1195 1196 1338 1350 1402 1429 1454 1715 2876 2901 2964 2997 3004 3008 3024 3089 3093", "structure_Å": "Rh1 0.00 0.00 1.97; C2 -0.24 -0.74 3.94; H3 0.78 -0.85 4.33; H4 -0.92 -0.15 4.57; C5 -0.77 -1.71 3.06; H6 -1.86 -1.78 2.96; C7 0.00 -2.75 2.40; H8 1.03 -2.86 2.75; H9 -0.53 -3.72 2.37; C10 -0.46 1.94 2.27; H11 0.28 2.91 1.59; H12 0.09 2.31 3.17; C13 -1.87 2.41 2.24; H14 -2.01 3.47 2.52; C15 -3.02 1.59 2.30; H16 -2.91 0.51 2.47; H17 -3.96 2.02 2.66; Rh(s) 0.07 -2.55 0.22; Rh(s) -1.39 -0.31 -0.05; Rh(s) 1.52 -0.28 -0.02; Rh(s) 0.09 2.06 0.16; Rh(s) -2.67 2.09 0.23"}}, "run_times": ["a search for a fragment's poses with the learned potential PET-MAD (81 atoms): 328 s on 16 vCPUs (AMD EPYC).", "a search for a step's saddles with the learned potential PET-MAD (81 atoms): 449 s on 16 vCPUs (AMD EPYC).", "rev-vdW-DF2 search for a saddle and its ends in our DFT code, with the learned potential PET-MAD choosing the steps, 2 runs (81 atoms): 350 to 682 s each on 16 vCPUs (AMD EPYC).", "rev-vdW-DF2 relaxation of a slab in our DFT code (64 atoms): 27 s on 16 vCPUs (AMD EPYC).", "rev-vdW-DF2 single point on a slab in our DFT code, with a search for lower electronic states, 3 runs (64 to 81 atoms): 18 to 247 s each on 16 vCPUs (AMD EPYC).", "r²SCAN+rVV10 single point on a slab in our DFT code, with a search for lower electronic states, 2 runs (64 to 81 atoms): 101 to 174 s each on 16 vCPUs (AMD EPYC).", "optB88-vdW single point on a slab in our DFT code, with a search for lower electronic states, 2 runs (64 to 81 atoms): 37 to 40 s each on 16 vCPUs (AMD EPYC).", "RPBE single point on a slab in our DFT code, with a search for lower electronic states, 2 runs (64 to 81 atoms): 29 to 46 s each on 16 vCPUs (AMD EPYC).", "searches for saddles and their ends with a learned potential, and not DFT (81 atoms): 20 s on one shared H100.", "rev-vdW-DF2 force constants of an adsorbate by finite differences in our DFT code, 3 runs (81 atoms): 419 to 476 s each on 16 vCPUs (AMD EPYC)."]}